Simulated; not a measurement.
{"formula": "Li4Ca(BO3)2", "space_group": "Pnnm", "property": "point defect", "of": {"defect": "Ca on Li's site", "site": ["Li", "4g", 0.169, 0.4523, 0]}, "method": {"name": "DD-RSH-CAM supercell at one k-point, with the atoms held where r²SCAN left them after a search in PBEsol, and corrected for its size", "program": "VASP 6.6.1, with our DFT code for the band gap and the permittivities, and pydefect 0.10.1 for the correction"}, "notes": ["Charges from +1 to −1 were calculated, in a supercell of 104 atoms whose images lie 10.6 Å apart. There, at one mean-value k-point, away from Γ, VASP relaxed twelve defect structures with PBEsol, and then, with r²SCAN, the best at each charge that the defect held. A relaxation stops, often at its first step in the second functional, once it is predicted to gain under 4 meV more in the first or 8 meV in the second, and that gain is counted. One that runs out of steps may have up to 50 meV left. The size correction (after Kumagai and Oba) uses a static permittivity of 5.6 to 11.6 by axis. Of two sites it is on the one that is lowest at a charge of +1, by 0.50 eV in PBEsol. Its other charges were started only there, and on another site its levels may differ.", "Only the nearest neighbours are listed, so longer bonds may be left out.", "The remaining notes are on the crystal's structure and ground state.", "The gap in r²SCAN is typically 20 to 30% too narrow, by our tests."], "caution": "Some of these results are doubtful; see the notes after them.", "values": {"host_band_gap_eV": 9.27, "stable_charges": [1, 0, -1], "transition_levels": [{"charges": "+1/0", "above_valence_band_eV": 7.76, "below_conduction_band_eV": 1.51}, {"charges": "0/-1", "above_valence_band_eV": 7.89, "below_conduction_band_eV": 1.38}]}, "structure": {"cell": {"a": 8.055, "b": 9.211, "c": 3.464}, "sites": [["Li", "4g", 0.169, 0.4523, 0], ["Li", "4g", 0.4854, 0.8019, 0], ["Ca", "2a", 0, 0, 0], ["B", "4g", 0.2274, 0.7098, 0], ["O", "4g", 0.0711, 0.6499, 0], ["O", "4g", 0.2526, 0.8584, 0], ["O", "4g", 0.3647, 0.6188, 0]], "relaxed_in": "r²SCAN", "starting_structure": "a calculated one from the Materials Project"}, "ground_state": {"method": "r²SCAN", "program": "our DFT code", "energy_above_hull_meV_per_atom": 0, "magnetic_order": "none"}, "notes_on_the_results": {"notes": ["VASP then ran DD-RSH-CAM on three of the defect's structures and on the perfect cell, with the atoms held. Those are the states that were stable in r²SCAN or might become so, and the hybrid hasn't tested any other charge. The valence-band top is the perfect cell's highest level, moved by r²SCAN's step from its k-point to the true top, and the gap of 9.3 eV is DD-RSH-CAM's by our DFT code. DD-RSH-CAM's share of exact exchange falls from 100% at short range to 38% at long range, which is the inverse of the crystal's electronic permittivity, and is half way between at 0.3 Å.", "As the Fermi level rises through the gap, the defect's charge goes from +1 to 0, then −1. (+1/0) lies 7.76 eV above the valence-band top and 1.51 eV below the conduction-band bottom. (0/−1) lies 7.89 eV above the valence-band top and 1.38 eV below the conduction-band bottom.", "Counting from the valence-band top, the study from r²SCAN's energies, in HSE06's gap of 6.7 eV, has (+1/0) at 5.64 eV; (0/−1) at 5.77 eV. That puts (+1/0) 1.04 eV and (0/−1) 0.91 eV below HSE06's conduction-band bottom.", "At a charge of +1, it has 5 O at 2.20 to 2.29 Å and 1 B at 2.63 Å, where Li had 5 O at 1.98 to 2.20 Å and 1 B at 2.42 Å. At a charge of 0, with one unpaired electron, it has 5 O at 2.21 to 2.31 Å and 1 B at 2.68 Å, where Li had 5 O at 1.98 to 2.20 Å and 1 B at 2.42 Å. At a charge of −1, it has 5 O at 2.21 to 2.34 Å and 2 B at 2.66 Å, where Li had 5 O at 1.98 to 2.20 Å and 1 B at 2.42 Å (of which 1 B is now 2.70 Å away).", "The charge 0 is stable by only 0.06 eV, which is within this method's error, so it may not be stable at all. In our tests on nine oxides of Zn, Cd or main-group metals, DD-RSH-CAM's gap was always wider than the measured one, by 0.7 eV on average. So this gap may be too wide, and levels may lie nearer one edge or both than is given."], "on_the_method": {"known_error": "This sort of defect wasn't checked systematically, but donors' levels deeper than 0.1 eV were 0.4 eV from measured ones on average, and anion vacancies' 0.2 eV."}}, "run_times": {"this_property": ["Our DFT code, r²SCAN DFPT permittivity and Born charges with their ground state (26 atoms, 40 k-points, further k-points of its own for the field's response): 11 s on 16 vCPUs (AMD EPYC).", "Our DFT code, RPA@r²SCAN dielectric matrix at one q-point with its ground state (26 atoms, 3 k-points, 1,072 empty bands, 150 eV screening cutoff): 28 s on 16 vCPUs (Intel Xeon).", "Our DFT code, DD-RSH-CAM single point (26 atoms, 24 k-points): 47 s on 16 vCPUs (Intel Xeon).", "Our DFT code, DD-RSH-CAM's screened stand-in single point with band energies (26 atoms, 24 k-points, bands at 1 k-point): 57 s on 16 vCPUs (Intel Xeon).", "Our DFT code, r²SCAN single point (26 atoms, 40 k-points): 9 s on 4 vCPUs (Intel Xeon).", "Our DFT code, HSE06 single point with band energies (26 atoms, 24 k-points, bands at 1 k-point): 60 s on 16 vCPUs (Intel Xeon).", "Our DFT code, r²SCAN single point with band energies (26 atoms, 108 k-points, bands at 4 k-points): 11 s on 4 vCPUs (Intel Xeon).", "Our DFT code, r²SCAN DFPT Γ-point phonons, permittivity and Born charges with their ground state (26 atoms, 40 k-points, further k-points of its own for the field's response): 39 s on 16 vCPUs (AMD EPYC).", "pydefect, finite-size charge corrections, 13 runs: 2 to 3 s each on 4 vCPUs, summing to 27 s.", "Its runs, timed or not, include those on the perfect crystal, and the semilocal search for the defect's structures."]}}